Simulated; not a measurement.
{"material": "amorphous Al₆₅Ti₁₉La₁₆ oxide", "nominal_atomic_percent": {"Al": 25.05, "La": 6.17, "O": 61.46, "Ti": 7.32}, "how_its_cells_were_made": "The learned potential PET-MAD-S 1.6 cooled 6 melts of about 97 atoms (starting temperature 2800 to 3600 K) at 62 to 80 K/ps, with its pressure corrected to DFT's, to 45% of their starting temperature, and then to 300 K in a few ps. VASP, in r²SCAN+rVV10 without spin, then relaxed each glass's atoms and volume at 0 K. Springs kept the hot anions from pairing. So fast a quench leaves more disorder than a real glass has, and the composition may really crystallise or unmix.", "cell": "Number 5 of 6. One cell's values scatter about the glass's.", "atoms_in_the_cell": {"Al": 26, "La": 6, "O": 62, "Ti": 7}, "structure": {"method": "A learned potential's quench, last relaxed in r²SCAN+rVV10 by our DFT code.", "cubic_cell_side_angstrom": 10.455, "positions_angstrom": {"Al": [[7.95, 10.06, 2.89], [9.05, 10.28, 5.55], [8.21, 9.47, 7.95], [1.15, 8.5, 7.96], [10.16, 9.54, 10.0], [9.08, 7.73, 1.92], [4.36, 2.68, 1.79], [6.88, 9.02, 10.45], [5.89, 7.42, 8.06], [1.38, 5.97, 6.14], [5.1, 10.18, 2.4], [0.91, 6.12, 3.37], [5.8, 6.92, 4.91], [3.78, 7.44, 2.52], [7.24, 5.1, 6.51], [4.68, 6.63, 0.09], [3.47, 5.21, 8.39], [7.11, 1.92, 7.01], [9.62, 3.47, 6.47], [5.61, 3.23, 9.53], [5.51, 2.71, 4.14], [0.39, 5.42, 8.61], [9.91, 4.92, 0.84], [1.6, 7.63, 0.56], [7.66, 5.8, 9.71], [3.83, 5.19, 5.08]], "La": [[6.96, 5.19, 2.44], [4.85, 9.89, 5.44], [1.68, 2.84, 4.14], [1.32, 9.6, 3.41], [3.57, 10.38, 9.74], [8.53, 2.12, 10.25]], "O": [[3.86, 9.13, 3.14], [2.37, 9.07, 6.79], [7.86, 3.48, 6.68], [0.96, 6.02, 10.4], [2.61, 2.98, 1.84], [0.4, 1.45, 2.71], [8.16, 0.52, 6.96], [8.87, 3.69, 1.77], [9.61, 6.46, 3.09], [4.93, 2.19, 0.26], [0.56, 7.14, 5.0], [10.44, 8.47, 1.0], [5.03, 3.91, 2.82], [4.55, 3.72, 8.12], [0.03, 0.76, 10.43], [7.06, 6.04, 7.98], [2.36, 0.13, 1.37], [5.75, 1.84, 5.82], [5.57, 7.87, 6.33], [0.32, 0.07, 5.57], [7.73, 8.8, 1.56], [2.79, 0.65, 4.86], [5.78, 5.23, 5.52], [3.09, 5.52, 6.66], [4.02, 0.79, 7.41], [6.33, 9.83, 3.61], [9.92, 8.98, 8.27], [8.53, 8.67, 6.11], [2.14, 2.48, 6.77], [0.28, 4.73, 6.85], [4.38, 6.72, 8.71], [5.45, 9.87, 0.69], [1.55, 8.85, 9.64], [8.61, 6.28, 0.83], [8.33, 9.95, 9.78], [8.12, 1.12, 1.9], [9.34, 8.97, 3.49], [3.99, 3.36, 5.06], [3.4, 7.81, 0.61], [7.23, 3.15, 3.85], [8.42, 0.77, 4.27], [0.4, 3.33, 0.1], [3.7, 5.0, 10.38], [6.43, 7.23, 10.07], [4.8, 1.41, 2.99], [1.42, 0.58, 8.25], [5.12, 6.52, 1.8], [1.91, 7.32, 2.48], [4.19, 6.71, 4.19], [2.43, 2.11, 9.96], [8.61, 5.81, 5.73], [1.89, 4.36, 8.81], [2.0, 5.17, 4.5], [1.09, 6.8, 7.75], [6.67, 4.41, 10.29], [9.27, 4.99, 9.35], [6.51, 9.05, 8.44], [6.65, 2.1, 8.67], [9.89, 3.01, 4.78], [7.22, 7.11, 3.96], [9.94, 2.48, 7.97], [0.91, 4.84, 2.06]], "Ti": [[2.04, 4.28, 0.46], [8.98, 7.29, 4.83], [1.88, 0.35, 6.48], [4.03, 2.49, 6.8], [8.75, 2.36, 3.25], [1.29, 1.54, 1.07], [1.22, 2.41, 8.55]]}}, "density": {"method": "The volume that VASP's r²SCAN+rVV10 gave after the learned potential's quench.", "known_error": "It was 4% from the measured density (root mean square) in 45 oxide glasses and dense films.", "g_per_cm3": 4.16}, "thermal_conductivity": {"method": "Calculated by the harmonic theory of Allen and Feldman, in r²SCAN+rVV10 without spin, by our plane-wave PAW DFT code. That relaxed the cell's atoms again at its volume, to 0.003 eV/Å, and found its force constants by perturbation theory, at 500 eV and Γ. They were interpolated to 4×4×4 wavevectors, with the long-ranged forces of the Born charges. A mode's diffusivity sums its couplings to the others by the heat flux, and we gave that sum's delta function a Gaussian's standard deviation of 1.4 meV, which is four spacings of the lower half of the modes. The modes have Bose–Einstein statistics, and the structure is frozen at every temperature. Anharmonicity, the long free paths of sound waves, any electrons' heat and a film's interfaces are left out.", "known_error": "It usually reads low, and it failed its check on films. For about 55 bulk oxide glasses at room temperature, it gave a median 0.8 of the measured value, and 0.65 to 1.1 for eight in ten. About a quarter of those were measured as diffusivities, which we multiplied by our own heat capacities. For 19 oxide and nitride films the median was 0.8 too, but that range was 0.5 to 1.6, and it predicted the changes between one laboratory's films no better than assuming none. In–Zn and In–Ga–Zn oxides read 0.45 to 0.75, and no oxide of Hf or Zr could be checked. Other temperatures are nearly unchecked, and the cold values can be much lower still, as Si₃N₄'s was at 100 K.", "at_300_k_w_per_m_k": 1.2, "along_x_y_and_z_at_300_k_w_per_m_k": [1.21, 1.08, 1.32], "by_temperature_w_per_m_k": {"100 K": 0.464, "150 K": 0.73, "200 K": 0.938, "250 K": 1.09, "300 K": 1.2, "400 K": 1.35, "500 K": 1.43, "600 K": 1.48}}, "dielectric_response": {"method": "Perturbation theory in r²SCAN+rVV10 by our DFT code, on a shifted 2×2×2 mesh, with the ions' part from the harmonic modes at Γ. One soft mode can dominate that part in a cell.", "known_error": "These weren't themselves checked against measurements. In 356 oxide cells both constants were a median 2% above those of a method in VASP, whose static constant erred by about 25% against measured oxides. That one was 1.6 to 1.8 times too high for five of nine films with much La or Zr, and only 0.4 to 0.6 of the four highest measured constants, those of Nb₂O₅, SrTa₂O₆, LaLuO₃ and a bismuth borate.", "electronic_dielectric_constant": 3.61, "static_dielectric_constant": 13.6, "mean_born_charges_e": {"Al": 2.92, "La": 4.08, "O": -2.1, "Ti": 4.22}}, "run_times": ["r²SCAN+rVV10 relaxation, perturbation theory with a field and Allen–Feldman sums in our DFT code (101 atoms): 624 s on 16 vCPUs (Intel Xeon)."]}